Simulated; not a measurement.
{"formula": "Cr4Ru", "space_group": "I4/m", "property": "magnetic ground state among collinear orders", "method": {"name": "r²SCAN", "program": "dft", "known_error": "On metals of V to Ni other than oxides and halides in our tests, it told rightly whether a magnet has a net moment or is an antiferromagnet in 82 of 96, made strong magnets' net moments 14% too large on average, and gave moments to 13 of 22 that have no magnetic order. Its competing phases and elements may have used any of our builds. Put on one zero, their energies agreed within 0.13 meV per atom in nine of ten, but about one magnetic run in fifty ended in another state."}, "notes": ["The moments are spins alone, and a site's is that within a sphere whose radius is about 0.4 of its atom's shortest bond.", "r²SCAN puts the magnetic metals Cr, Fe and Co too low in energy beside many of their compounds, so one that has been made can seem unstable, most of all where that element is among its competing phases.", "Plain r²SCAN's moments in the antiferromagnetic metals that we tested were about right where the measured ones are large, but 1 to 2 μB too high where those are about 2 μB or less. Plain r²SCAN also gives moments, small or large, to many metals that have no magnetic order."], "caution": "Some of these results are doubtful; see the notes after them.", "structure": {"cell": {"a": 6.645, "c": 2.944}, "sites": [["Cr", "8h", 0.1957, 0.3941, 0], ["Ru", "2a", 0, 0, 0]], "relaxed_in": "r²SCAN", "starting_structure": "a calculated one from the Alexandria database"}, "values": {"magnetic_order": "antiferromagnetic", "kind_of_order_is_decided_in_this_method": true, "net_moment_μB_per_formula_unit": 0.0, "site_moments_μB": {"Cr": [2.39, -2.39], "Ru": [0.23, -0.23]}, "list_of_orders": [{"order": "the ground state's order (spins opposed in all of the Cr–Cr pairs at 2.52 Å and all at 2.56 Å)", "energy_meV_per_magnetic_atom": -357}, {"order": "spins opposed in none of the Cr–Cr pairs at 2.52 Å and all at 2.56 Å", "energy_meV_per_magnetic_atom": -67}, {"order": "spins opposed in all of the Cr–Cr pairs at 2.52 Å and half at 2.56 Å (1.8 μB on Cr)", "energy_meV_per_magnetic_atom": -66}, {"order": "no moments", "energy_meV_per_magnetic_atom": 0}]}, "ground_state": {"method": "r²SCAN", "program": "dft", "energy_above_hull_meV_per_atom": 81}, "notes_on_the_results": {"notes": ["By their coarse meshes of k-points, the list's energies can be several meV off.", "Spins are opposed in all of the Cr–Cr pairs at 2.52 Å and in all at 2.56 Å. The spins form alternating (120) layers, 1.5 Å apart.", "This is the lowest state found from 23 collinear starts. The list's distances and energies, per Cr, are from rougher runs with fewer k-points, on one structure close to the final one. With the two compared states relaxed and with the full k-points, this state lies 236 meV per Cr below the state without moments."]}}